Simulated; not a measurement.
{"formula": "Mg6In5Sn", "space_group": "Immm", "property": "surface energy and work function", "of": {"face": "(0 1 1)", "termination": "half a plane of Sn, with Mg at 0.61 Å beneath it as cut"}, "method": {"name": "r²SCAN on a slab", "program": "dft", "known_error": "In our r²SCAN tests, work functions were 0.2 eV too low on average and up to 0.7 (37 faces of 16 crystals), and five elements' mean surface energies within 21% of measurement; compounds' are untested."}, "notes": ["The surface stress is rough: in our test on one face of a metal, it went from 0.8 to 1.9 N/m with the mesh and the thickness.", "The cut leaves half of one plane on each side, and a face that ends in a whole plane can have very different values.", "The cut breaks 21.5 Mg–In (3.16 to 3.19 Å), 10.8 Mg–Sn (3.15 to 3.16 Å), 5.4 In–Sn (3.27 Å) and 5.4 Mg–Mg (3.24 Å) bonds per nm², for the two new faces together.", "The slab is bare and stoichiometric. A learned potential (PET-OMat) chose its cut and starting positions, from which r²SCAN relaxed it. A reconstruction may have been missed, and no other thickness was tried.", "The values leave out spin–orbit coupling."], "structure": {"cell": {"a": 4.574, "b": 8.734, "c": 13.709}, "sites": [["Mg", "4g", 0, 0.2511, 0], ["Mg", "8l", 0, 0.2492, 0.3336], ["In", "2b", 0, 0.5, 0.5], ["In", "4i", 0, 0, 0.165], ["In", "4j", 0.5, 0, 0.3296], ["Sn", "2c", 0.5, 0.5, 0]], "relaxed_in": "r²SCAN", "starting_structure": "a calculated one from the Alexandria database", "slab": {"atoms": 48, "thickness_A": 14.7, "surface_cell": {"a": 4.57, "b": 16.25, "gamma": 90.0}}}, "values": {"surface_energy_J_per_m2": 0.67, "work_function_eV": 3.84, "tensile_surface_stress_averaged_over_directions_N_per_m": 0.5, "outer_atoms_move_out_from_slab_middle_A": {"Sn": -0.23}}, "ground_state": {"method": "r²SCAN", "program": "dft", "energy_above_hull_meV_per_atom": 31, "magnetic_order": "none"}, "notes_on_the_results": {"notes": ["Another cut of this face gives 0.7 J/m², as the mean of its two sides.", "Another cut of this face gives 0.67 J/m², as the mean of its two sides."]}, "run_times": {"this_property": ["The learned potential PET-OMat, first guess at the structure, which DFT may not use (12 atoms): 11 s on 4 vCPUs (AMD EPYC).", "The learned potential PET-OMat, screening and relaxations of candidate slabs, 3 runs (at most 112 atoms): from 29 s (1 face) to 4.0 min (15 faces) on 16 vCPUs (AMD EPYC), summing to 5.3 min.", "r²SCAN relaxation in a fixed cell, 5 runs (cell with vacuum): from 48 s (60 atoms, 15 k-points, 5 steps) to 3.1 min (60 atoms, 15 k-points, 4 steps) on 16 vCPUs, summing to 8.5 min.", "r²SCAN single point, 10 runs: from 46 s (60 atoms, 28 k-points, cell with vacuum) to 3.4 min (60 atoms, 35 k-points, cell with vacuum) on 16 vCPUs, summing to 16 min.", "Together these used 8.0 vCPU-hours.", "These runs were for 5 cuts of its faces together."]}}